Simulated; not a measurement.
{"formula": "Y2Fe2Ir3B4", "space_group": "Fmmm", "property": "altermagnetism and spin splitting", "method": {"name": "r²SCAN", "program": "dft", "known_error": "Its classing of a given order agreed with a second analysis for all 137 antiferromagnets in our tests, so it is as sure as the calculated order and structure."}, "notes": ["The values leave out spin–orbit coupling.", "The remaining notes are on the crystal's structure and ground state.", "r²SCAN puts the magnetic metals Cr, Fe and Co too low in energy beside many of their compounds, so one that has been made can seem unstable, most of all where that element is among its competing phases.", "r²SCAN can give a metal moments that are too large, or that the real one lacks, and can choose the wrong order."], "values": {"is_altermagnet": false, "largest_spin_moment_within_a_sphere_μB": 2.29, "best_other_order_less_best_altermagnet_meV_per_magnetic_atom": -137}, "structure": {"cell": {"a": 5.33, "b": 9.733, "c": 11.403}, "sites": [["Y", "8i", 0, 0, 0.358], ["Fe", "8e", 0.25, 0.25, 0], ["Ir", "4a", 0, 0, 0], ["Ir", "8f", 0.25, 0.25, 0.25], ["B", "16m", 0, 0.162, 0.1275]], "relaxed_in": "r²SCAN", "starting_structure": "a calculated one from the Open Quantum Materials Database"}, "ground_state": {"method": "r²SCAN", "program": "dft", "energy_above_hull_meV_per_atom": 42, "magnetic_order": "antiferromagnetic"}, "notes_on_the_results": {"notes": ["In the calculated order, spins are parallel out to 2.67 Å, and opposed in all of the Fe–Fe pairs at 4.87 Å and in none at 5.33 Å. The real crystal's pattern can be another.", "It isn't an altermagnet, since a translation takes one spin's atoms to the other's, which makes the two spins' bands the same at every k-point. Of the orders that were searched, the best altermagnet lies 137 meV per Fe higher. That compares the best order of each sort on the structure and k-points of the search's rougher runs, and so leaves out what each gains by relaxing."]}}